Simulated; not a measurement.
{"formula": "TiSn2", "space_group": "I4/mcm", "property": "electric field gradients and quadrupole couplings", "method": {"name": "r²SCAN", "program": "dft", "known_error": "In our tests on 74 crystals, none a known magnet or with a U, 83 quadrupole couplings lay typically 10% from the measured ones, but small ones can be far off, and in four salts with nearly degenerate d orbitals Fe's Mössbauer splittings were mostly 1.6 to 3 times too large."}, "notes": ["The gradients are for atoms at rest. Vzz is the tensor's principal value of largest size. A coupling is the size of eQVzz/h, for the isotope's tabulated quadrupole moment Q (Stone, IAEA, INDC(NDS)-0833, 2021).", "Spin–orbit coupling is left out, which can move the gradients at and beside Sn. In our tests it moved some heavy elements' by next to nothing, and Bi's in Bi₂Se₃ by over half.", "The gradients are those of the magnetic state, whose order, uneven filling of the orbitals or slight distortion can give a site a gradient or an asymmetry that the structure's symmetry forbids. Where it makes a site's atoms differ, the largest is given. An NQR line leaves out the hyperfine field of that order, which would split it.", "The remaining notes are on the crystal's structure and ground state.", "r²SCAN puts grey tin, the reference for Sn, about 0.1 eV per atom too far below white tin, the metal (against the real difference in Mehl et al., arXiv:2010.07168). So a metal's formation energy can be about 0.1 eV too high for each Sn atom, as our fit to measured intermetallics also finds, with a wide scatter. That changes its energy above the hull only where elemental Sn is a competing phase."], "caution": "Some of these results are doubtful; see the notes after them.", "values": {"sites": {"Ti": {"Vzz_1e21_V_per_m2": -4.9, "asymmetry": 0.0, "Vzz_axis": "along c (towards a neighbouring Ti)", "isotope": "49Ti", "quadrupole_coupling_size_MHz": 29.2, "highest_NQR_line_MHz": 6.27}, "Sn": {"Vzz_1e21_V_per_m2": 30.1, "asymmetry": 0.96}}}, "structure": {"cell": {"a": 6.919, "c": 5.842}, "sites": [["Ti", "4a", 0, 0, 0.25], ["Sn", "8h", 0.2001, 0.7001, 0]], "relaxed_in": "r²SCAN", "starting_structure": "a calculated one from the Alexandria database"}, "ground_state": {"method": "r²SCAN", "program": "dft", "energy_above_hull_meV_per_atom": 69, "magnetic_order": "antiferromagnetic"}, "notes_on_the_results": {"notes": ["At Sn, a coarser mesh of k-points may change the gradient by up to a quarter, or by 0.04 × 10²¹ V/m² where it is small.", "Where the asymmetry is near 1, Vzz's sign and axis say little.", "The remaining notes are on the crystal's structure and ground state.", "Another structure of this formula, one from Alexandria in space group Fddd, lies 26 meV per atom below the crystal.", "Only some starts reach its moments, and DFT often gives such a metal moments that the real one lacks, so this one's may not be real."]}, "run_times": {"this_property": ["r²SCAN single point with electric field gradients, 2 runs (12 atoms, spin-polarised): 50 s (300 k-points) and 99 s (686 k-points) on 16 vCPUs (Intel Xeon)."]}}